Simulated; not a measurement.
{"stack_from_the_bottom_up": "W(110) | 7 atomic planes of Mo(110) | W(110)", "subject": "The electrical resistance and the adhesion of a thin crystalline layer between two conductors, as at the floor of a via in a chip's wiring.", "series": ["Conductors on both sides of 7 atomic planes of Mo(110) (what changes is the conductor, and with it the match of the lattices)", "Films of Mo(110) between two crystals of W(110) (what changes is the film's thickness)"], "method": {"structure": "Plane-wave PAW r²SCAN in our DFT code, at 0 K, with a smooth cutoff centred on 450 eV and no spin–orbit coupling. The slab has 68 atoms and 28 Å², with vacuum beyond it and a dipole correction. Its crystals share one plane lattice, at which each bulk was relaxed along the normal. Each lead's outer planes keep that bulk's spacing, and the upper ones move as one block. The rest was relaxed with 30 k-points in the plane and 0.2 eV of Gaussian smearing, without spin.", "search": "The learned potentials PET-MAD-XS and PET-MAD proposed forms, in 360 relaxations and short anneals. Those varied each crystal's translation and twin, and the number of each lead's atoms at its face (by whole formula units), which come from or go to its bulk. 2 of 2 independent searches ended within 0.01 J/m² of PET-MAD's lowest. r²SCAN relaxed 1 form, and the lowest that kept both leads' crystals whole is given. The faces, their terminations and orientation, and the repeat were chosen, and not searched. The interfaces were kept sharp, so mixing and reaction weren't tried.", "resistance": "Landauer transmission at zero bias between two semi-infinite perfect crystals, from plane-wave PAW DFT in our DFT code, in r²SCAN, PBEsol, LAK (the meta-GGA of Lebeda, Aschebrock and Kümmel) and PBEsol+SOC (with spin–orbit coupling), all on one structure. The junction's potential comes from a slab of 108 atoms, with about 15 Å or more of each crystal, k-points that span 38 Å or more, a Gaussian smearing of 0.1 eV and no search for lower electronic states. Each crystal's potential comes from a bulk run of its own. The plane waves fade out smoothly around 450 eV in r²SCAN, 330 eV in PBEsol, 570 eV in LAK and 330 eV in PBEsol+SOC. The conductance per area, G, is averaged over the electrons' energies at 300 K, with the atoms at rest, and is summed over 5,676 inequivalent k-points in r²SCAN, which the program refined. With G₁ and G₂ the perfect crystals' ballistic conductances, the specific resistance is 1/G − (1/G₁ + 1/G₂)/2, a formula that takes the arriving electrons' directions to be randomised. 1 fΩ m² is 10⁻¹⁵ Ω m².", "adhesion": "The work of adhesion parts two materials. A bare lead is left with a perfect, pure face, for which any atoms come from or go to its bulk, and a film stays on its other side. The stack has the same layers from both ends, so only its upper side was parted. Each half keeps the stack's plane lattice, and was shaken and relaxed by r²SCAN, with no search for reconstructions. The energies are single points with 58 k-points and 0.15 eV of smearing, extrapolated to none, each with a search for lower electronic states, which tries other magnetic orders in r²SCAN only. PBEsol and RPBE use r²SCAN's structures, scaled evenly to their own mean volume of the two leads."}, "checks_and_errors": {"resistance": "This method missed its lab check. On sharp joins of 27 pairs of elemental metals, the main method differed from the resistances measured in cold, mostly sputtered multilayers by a factor of 1.8 on average, with 16 too high, and several off by over threefold. A magnet counted by a quarter of the sum of its two spins' resistances. Without the 4 pairs that mix most in those samples the mean factor was 1.6. Where two pairs' measurements differ by over 75%, it ordered them rightly 83% of the time. Through a layer of h-BN it was many orders of magnitude under the one measurement, whose transferred sheet may not have been in clean contact. We found no usable measurement for a conducting liner, a residue or a compound's join. As a second code, SIESTA with TBtrans repeated 88 of our smaller junctions in PBEsol, on the same structures and by the same formula. Of those, 53 had a liner or residue, and 81 were drawn at random. It gave no result on 2 more. It hadn't finished 2 more. Our DFT code's whole resistance differed from SIESTA's by a median 1.9%, and by at most 17%.", "adhesion": "Works of adhesion missed our lab check, on 12 similar pairs, nearly all with Cu. Clean cells at 0 K differed from the measurements, most of which were made hot, by 99% of their size on average (10 too high).", "our_tests_of_these_stacks": "In 12 stacks, longer leads with refined k-points moved the resistance by under 4%, but by 9% through graphene. In eight, denser k-points moved the work by under 1%. Relaxing 4 Å more of each lead moved the work by up to 3%, and the resistance by up to 4% in six joins and by 5, 9 and 21% through three crystalline films. In 11 such stacks drawn at random, a search of twice the effort from another seed found a form over 0.01 J/m² lower once, by 0.08 J/m². The match matters more: Mo(001) | TiN(001) | Mo(001) had about three times the resistance and twice the adhesion with Mo[100] along TiN[110], atom for atom, as with their cube axes aligned, at 8:9 cells.", "limits": "The film has no vacancies or grain boundaries, and its atoms are at rest, so it lacks a real film's own resistivity, and its resistance needn't rise with its thickness. A real liner is often amorphous, off its formula or oxidised. A small repeat has no widely spaced misfit dislocations, and fixes the crystals' orientation and strain."}, "layers_in_r²SCAN": {"lower W": {"crystal": "bcc", "surface_cells": 4, "principal_strains_in_the_plane_percent": [-0.2, -0.2], "strain_along_the_normal_percent": 0.2}, "Mo": {"crystal": "bcc", "surface_cells": 4, "principal_strains_in_the_plane_percent": [0.4, 0.4], "height_from_its_lowest_atom_to_its_highest_A": 13.35, "mean_and_largest_distance_of_an_atom_from_its_crystal's_site_A": [0.01, 0.01], "least_angle_between_its_closest_rows_and_those_of_the_crystal_below_deg": 0}, "upper W": {"crystal": "bcc", "surface_cells": 4, "principal_strains_in_the_plane_percent": [-0.2, -0.2], "strain_along_the_normal_percent": 0.2, "least_angle_between_its_closest_rows_and_those_of_the_crystal_below_deg": 0}, "atoms_added_to_the_lower_and_the_upper_lead's_perfect_face": [0, 0]}, "resistance": {"by_method": {"r²SCAN": {"specific_resistance_fOhm_m2": 0.15, "conductance_per_fOhm_m2": 0.7197, "perfect_crystal's_ballistic_conductance_per_fOhm_m2": 0.807, "percent_of_channels_reflected": 10.8, "program's_estimate_of_the_k_sum's_error_in_the_conductance_percent": 0.3}, "PBEsol": {"specific_resistance_fOhm_m2": 0.146, "conductance_per_fOhm_m2": 0.7872, "perfect_crystal's_ballistic_conductance_per_fOhm_m2": 0.89, "percent_of_channels_reflected": 11.5, "program's_estimate_of_the_k_sum's_error_in_the_conductance_percent": 0.2}, "LAK": {"specific_resistance_fOhm_m2": 0.184, "conductance_per_fOhm_m2": 0.6223, "perfect_crystal's_ballistic_conductance_per_fOhm_m2": 0.703, "percent_of_channels_reflected": 11.4, "program's_estimate_of_the_k_sum's_error_in_the_conductance_percent": 0.2}, "PBEsol+SOC": {"specific_resistance_fOhm_m2": 0.196, "conductance_per_fOhm_m2": 0.6572, "perfect_crystal's_ballistic_conductance_per_fOhm_m2": 0.754, "percent_of_channels_reflected": 12.9, "program's_estimate_of_the_k_sum's_error_in_the_conductance_percent": 0.4}}, "range_across_methods_as_percent_of_their_mean": 29.2, "what_it_adds_to_a_via_of_10_by_10_nm_in_r²SCAN_ohm": 1.5}, "adhesion": {"Mo | upper W": {"work_of_adhesion_J_m2": {"r²SCAN": 6.6, "PBEsol": 6.74, "RPBE": 5.77}, "work_functions_of_the_parted_faces_in_r²SCAN_eV": {"lower half": 4.55, "upper half": 4.87}}}, "with_copper_for_comparison": {"Cu(111) | 7 atomic planes of Mo(110) | Cu(111)": {"specific_resistance_fOhm_m2": {"r²SCAN": 2.03, "PBEsol": 1.96, "LAK": 2.18}, "work_of_adhesion_J_m2": {"r²SCAN": 3.59, "PBEsol": 3.83, "RPBE": 2.84}}}, "bonds_and_charges_in_r²SCAN": {"lower W | Mo": {"spacing_of_the_two_first_layers_A": 2.23, "their_ranges_of_heights_A": [0.0, 0.0], "pairs_of_the_two_materials": {"W-Mo": {"shortest_A": 2.73, "within_3.48_A": {"per_nm2": 56.5, "mean_A": 2.95}}}, "atoms_at_the_interface": {"lower W": {"W": {"atoms": 4, "mean_bader_charge_e": -0.05}}, "Mo": {"Mo": {"atoms": 4, "mean_bader_charge_e": 0.06}}}}, "Mo | upper W": {"spacing_of_the_two_first_layers_A": 2.23, "their_ranges_of_heights_A": [0.0, 0.0], "pairs_of_the_two_materials": {"Mo-W": {"shortest_A": 2.73, "within_3.48_A": {"per_nm2": 56.5, "mean_A": 2.95}}}, "atoms_at_the_interface": {"Mo": {"Mo": {"atoms": 4, "mean_bader_charge_e": 0.06}}, "upper W": {"W": {"atoms": 4, "mean_bader_charge_e": -0.05}}}}, "the leads' deeper relaxed planes": {"lower W": {"W": {"atoms": 8, "mean_bader_charge_e": 0.01}}, "upper W": {"W": {"atoms": 8, "mean_bader_charge_e": 0.01}}}, "net_bader_charge_e_per_nm2": {"lower W": -0.7, "Mo": 1.4, "upper W": -0.7}}, "notes": ["In r²SCAN, PBEsol, LAK and PBEsol+SOC: the program warned of pseudosymmetry."], "structure": {"about": "The relaxed slab. Its first 8 atoms and its next 8 are perfect crystal, which the lower and the upper lead continue.", "cell_A": [[5.4783, 0.0, 0.0], [-1.8261, 5.165, 0.0], [0.0, 0.0, 49.0]], "atoms_A": [["W", 0.0, 0.0, 8.744], ["W", -0.913, 2.583, 8.744], ["W", 2.739, 0.0, 8.744], ["W", 1.826, 2.583, 8.744], ["W", 0.913, 1.291, 6.5], ["W", 0.0, 3.874, 6.5], ["W", 3.652, 1.291, 6.5], ["W", 2.739, 3.874, 6.5], ["W", 1.826, 2.582, 40.022], ["W", 2.739, 0.0, 40.022], ["W", -0.913, 2.582, 40.022], ["W", 0.0, 0.0, 40.022], ["W", 0.913, 1.291, 42.266], ["W", 0.0, 3.874, 42.266], ["W", 3.652, 1.291, 42.266], ["W", 2.739, 3.874, 42.266], ["W", 0.913, 1.291, 15.479], ["W", 0.0, 3.874, 15.479], ["W", 3.652, 1.291, 15.479], ["W", 2.739, 3.874, 15.479], ["W", 1.826, 2.582, 13.234], ["W", 2.739, 0.0, 13.234], ["W", -0.913, 2.582, 13.234], ["W", 0.0, 0.0, 13.234], ["W", 2.739, 3.874, 10.992], ["W", 3.652, 1.291, 10.992], ["W", 0.0, 3.874, 10.992], ["W", 0.913, 1.291, 10.992], ["Mo", 1.826, 2.583, 17.71], ["Mo", 2.739, 0.0, 17.71], ["Mo", -0.913, 2.583, 17.71], ["Mo", 0.0, 0.0, 17.71], ["Mo", 2.739, 3.874, 19.936], ["Mo", 3.652, 1.291, 19.936], ["Mo", 0.0, 3.874, 19.936], ["Mo", 0.913, 1.291, 19.936], ["Mo", 0.0, 0.0, 22.16], ["Mo", -0.913, 2.583, 22.16], ["Mo", 2.739, 0.0, 22.16], ["Mo", 1.826, 2.583, 22.16], ["Mo", 0.913, 1.291, 24.383], ["Mo", 0.0, 3.874, 24.383], ["Mo", 3.652, 1.291, 24.383], ["Mo", 2.739, 3.874, 24.383], ["Mo", 1.826, 2.583, 26.606], ["Mo", 2.739, 0.0, 26.606], ["Mo", -0.913, 2.583, 26.606], ["Mo", 0.0, 0.0, 26.606], ["Mo", 2.739, 3.874, 28.831], ["Mo", 3.652, 1.291, 28.831], ["Mo", 0.0, 3.874, 28.831], ["Mo", 0.913, 1.291, 28.831], ["Mo", 0.0, 0.0, 31.056], ["Mo", -0.913, 2.583, 31.056], ["Mo", 2.739, 0.0, 31.056], ["Mo", 1.826, 2.583, 31.056], ["W", 0.913, 1.291, 33.287], ["W", 0.0, 3.874, 33.287], ["W", 3.652, 1.291, 33.287], ["W", 2.739, 3.874, 33.287], ["W", 0.0, 0.0, 35.532], ["W", -0.913, 2.583, 35.532], ["W", 2.739, 0.0, 35.532], ["W", 1.826, 2.583, 35.532], ["W", 2.739, 3.874, 37.775], ["W", 3.652, 1.292, 37.775], ["W", 0.0, 3.874, 37.775], ["W", 0.913, 1.292, 37.775]]}, "run_times": ["r²SCAN relaxation of a bulk crystal, in our DFT code, 2 runs (1 atoms): 4 to 5 s each on 8 vCPUs (AMD EPYC).", "r²SCAN relaxation of the bulk crystals on their common plane lattice, in our DFT code (1 atoms): 66 s on 16 vCPUs (Intel Xeon).", "search for the stack's forms with the learned potentials PET-MAD-XS and PET-MAD, 2 runs (68 atoms): 241 to 265 s each on 16 vCPUs (AMD EPYC, Intel Xeon).", "r²SCAN relaxation of the stack, in our DFT code (68 atoms): 513 s on 16 vCPUs (AMD EPYC).", "r²SCAN single point, in our DFT code, 3 runs (20 to 68 atoms): 346 to 1,616 s each on 16 vCPUs (AMD EPYC, Intel Xeon).", "r²SCAN relaxation of one of the parted halves, in our DFT code, 2 runs (20 to 48 atoms): 53 to 328 s each on 16 vCPUs (Intel Xeon).", "PBEsol relaxation of a bulk crystal, in our DFT code (1 atoms): 4 s on 8 vCPUs (AMD EPYC).", "PBEsol single point, in our DFT code, 3 runs (20 to 68 atoms): 311 to 556 s each on 16 vCPUs (AMD EPYC, Intel Xeon).", "RPBE relaxation of a bulk crystal, in our DFT code (1 atoms): 5 s on 8 vCPUs (AMD EPYC).", "RPBE single point, in our DFT code, 3 runs (20 to 68 atoms): 159 to 643 s each on 16 vCPUs (AMD EPYC, Intel Xeon).", "r²SCAN transmission in our DFT code (108 atoms): 530 s on 32 vCPUs (AMD EPYC).", "r²SCAN transmission in our DFT code (108 atoms): 583 s on one H100.", "PBEsol transmission in our DFT code (108 atoms): 314 s on 32 vCPUs (AMD EPYC).", "PBEsol transmission in our DFT code (108 atoms): 485 s on one H100.", "LAK transmission in our DFT code (108 atoms): 1,702 s on 32 vCPUs (AMD EPYC 9755).", "LAK transmission in our DFT code (108 atoms): 765 s on one H100.", "PBEsol+SOC transmission in our DFT code, 2 runs (108 atoms): 169 to 2,149 s each on one H100."]}